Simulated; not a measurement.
{"formula": "K2ThI2Br4", "space_group": "I4/mmm", "property": "electric field gradients and quadrupole couplings", "method": {"name": "r²SCAN+rVV10", "program": "dft", "known_error": "In our tests on 74 crystals, 83 quadrupole couplings of various elements lay typically 10% from the measured ones, and within 25% four times in five, though small ones can be far off."}, "notes": ["The gradients are for atoms at rest. Vzz is the tensor's principal value of largest size. A coupling is the size of eQVzz/h, for the isotope's tabulated quadrupole moment Q (Stone, IAEA, INDC(NDS)-0833, 2021).", "Spin–orbit coupling is left out, which can move the gradients at and beside Th and I. In our tests it moved some heavy elements' by next to nothing, and Bi's in Bi₂Se₃ by over half.", "We haven't compared a gradient at Th with measurement, so the known error doesn't cover it.", "The remaining notes are on the crystal's structure and ground state.", "The gap of a halide in r²SCAN+rVV10 is typically 25 to 35% too narrow, by our tests.", "With spin–orbit coupling a gap in r²SCAN+rVV10 is usually too narrow, so it needn't be nearer the real one than the gap without."], "values": {"sites": {"K": {"Vzz_1e21_V_per_m2": 0.39, "asymmetry": 0.0, "isotope": "39K", "quadrupole_coupling_size_MHz": 0.57, "highest_NQR_line_MHz": 0.285}, "Th": {"Vzz_1e21_V_per_m2": 19.8, "asymmetry": 0.0, "isotope": "229Th", "quadrupole_coupling_size_MHz": 1489, "highest_NQR_line_MHz": 447}, "I": {"Vzz_1e21_V_per_m2": 2.59, "asymmetry": 0.0, "isotope": "127I", "quadrupole_coupling_size_MHz": 43.1, "highest_NQR_line_MHz": 12.9}, "Br": {"Vzz_1e21_V_per_m2": -1.94, "asymmetry": 0.17, "Vzz_axis": "at right angles to c", "isotope": "79Br", "quadrupole_coupling_size_MHz": 14.5, "highest_NQR_line_MHz": 7.29}}}, "structure": {"cell": {"a": 7.703, "c": 11.914}, "sites": [["K", "4d", 0, 0.5, 0.25], ["Th", "2a", 0, 0, 0], ["I", "4e", 0, 0, 0.2593], ["Br", "8h", 0.2574, 0.2574, 0]], "relaxed_in": "r²SCAN+rVV10", "starting_structure": "a calculated one from the Alexandria database"}, "ground_state": {"method": "r²SCAN+rVV10", "program": "dft", "energy_above_hull_meV_per_atom": 55, "magnetic_order": "none"}, "notes_on_the_results": {"notes": ["By Löwdin's projections, Br's p orbital along the axis of Vzz holds 1.85 electrons, and the two across it 1.79 each on average. These counts move charge from anions to cations, so they compare only between sites with like neighbours, and to about 0.03 electron. In our tests an imbalance of under 0.2 electron followed the gradient poorly."]}, "run_times": {"this_property": ["r²SCAN+rVV10 single point with electric field gradients (9 atoms, 5×5×5 k-mesh): 38 s on 4 vCPUs (Intel Xeon).", "r²SCAN+rVV10 single point (9 atoms, 5×5×5 k-mesh): 37 s on 4 vCPUs (Intel Xeon).", "Together these used 5.0 vCPU-minutes."]}}